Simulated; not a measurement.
{"formula": "Ba2YScO5", "space_group": "Cmc2_1", "property": "electric field gradients and quadrupole couplings", "method": {"name": "r²SCAN", "program": "dft", "known_error": "In our tests on 74 crystals, 83 quadrupole couplings of various elements lay typically 10% from the measured ones, and within 25% four times in five, though small ones can be far off."}, "notes": ["The gradients are for atoms at rest. Vzz is the tensor's principal value of largest size. A coupling is the size of eQVzz/h, for the isotope's tabulated quadrupole moment Q (Stone, IAEA, INDC(NDS)-0833, 2021). A site's number counts its element's sites in the structure's order.", "The remaining notes are on the crystal's structure and ground state.", "The gap in r²SCAN is typically 20 to 30% too narrow, by our tests."], "caution": "Some of these results are doubtful; see the notes after them.", "values": {"sites": {"Ba1": {"Vzz_1e21_V_per_m2": -17.9, "asymmetry": 0.54, "isotope": "137Ba", "quadrupole_coupling_size_MHz": 102, "highest_NQR_line_MHz": 53.6}, "Ba2": {"Vzz_1e21_V_per_m2": -6.98, "asymmetry": 0.63, "isotope": "137Ba", "quadrupole_coupling_size_MHz": 39.8, "highest_NQR_line_MHz": 21.2}, "Y": {"Vzz_1e21_V_per_m2": 10.0, "asymmetry": 0.31}, "Sc": {"Vzz_1e21_V_per_m2": 1.18, "asymmetry": 0.29, "Vzz_axis": "at 74° to its shortest bond (to O)", "isotope": "45Sc", "quadrupole_coupling_size_MHz": 6.27, "highest_NQR_line_MHz": 1.33}, "O1": {"Vzz_1e21_V_per_m2": 1.6, "asymmetry": 0.26, "isotope": "17O", "quadrupole_coupling_size_MHz": 0.99, "highest_NQR_line_MHz": 0.293}, "O2": {"Vzz_1e21_V_per_m2": 1.76, "asymmetry": 0.15, "isotope": "17O", "quadrupole_coupling_size_MHz": 1.09, "highest_NQR_line_MHz": 0.325}, "O3": {"Vzz_1e21_V_per_m2": -0.69, "asymmetry": 0.26, "isotope": "17O", "quadrupole_coupling_size_MHz": 0.429, "highest_NQR_line_MHz": 0.127}, "O4": {"Vzz_1e21_V_per_m2": 1.6, "asymmetry": 0.44, "isotope": "17O", "quadrupole_coupling_size_MHz": 0.99, "highest_NQR_line_MHz": 0.287}, "O5": {"Vzz_1e21_V_per_m2": 1.07, "asymmetry": 0.82, "isotope": "17O", "quadrupole_coupling_size_MHz": 0.664, "highest_NQR_line_MHz": 0.181}}}, "structure": {"cell": {"a": 3.592, "b": 14.091, "c": 11.772}, "sites": [["Ba", "4a", 0, 0.0973, 0], ["Ba", "4a", 0, 0.1484, 0.3824], ["Y", "4a", 0, 0.2147, 0.6642], ["Sc", "4a", 0, 0.4754, 0.23], ["O", "4a", 0, 0.0504, 0.6549], ["O", "4a", 0, 0.2772, 0.0373], ["O", "4a", 0, 0.3215, 0.2793], ["O", "4a", 0, 0.375, 0.686], ["O", "4a", 0, 0.4906, 0.8917]], "relaxed_in": "r²SCAN", "starting_structure": "a calculated one from the Alexandria database"}, "ground_state": {"method": "r²SCAN", "program": "dft", "energy_above_hull_meV_per_atom": 56, "magnetic_order": "none"}, "notes_on_the_results": {"notes": ["Where the asymmetry is near 1, Vzz's sign and axis say little."]}, "run_times": {"this_property": ["r²SCAN single point with electric field gradients (18 atoms, 180 k-points): 55 s on 4 vCPUs (AMD EPYC)."]}}